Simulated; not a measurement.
{"step": "SiN(C(CH3)(NCH3))(CH3)* → Me-amd* + Si*", "abbreviations": {"Me-amd": "N,N'-dimethylacetamidinate, C4H9N2"}, "face": "Rh(111)", "about": "Part of a network of reactions for the thermal atomic layer deposition of Rh on itself. The slab was cut from the crystal at rev-vdW-DF2's lattice (a = 3.811 Å), and is 6.6 Å thick, with its lowest 50% of atoms held. In rev-vdW-DF2's tests of this slab with Cl, CO and an adatom, a finer k-mesh than the energies' moved an energy of adsorption by up to 0.01 eV (0.6%), a wider cell (where the site was the same) by 0.04 eV (2.1%), and more held layers by 0.06 eV (3.0%), where the percentages are of those energies' mean size. The clean slab has no moment in rev-vdW-DF2, but r²SCAN+rVV10 has a magnetic state that is 3 meV an atom lower, which isn't used.", "method": "Plane-wave PAW DFT in our DFT code. rev-vdW-DF2 made the structures and vibrations, from starts that learned potentials proposed, and r²SCAN+rVV10, optB88-vdW and RPBE are single points on those structures. optB88-vdW is close kin to rev-vdW-DF2, so their agreement shows little, and RPBE has no dispersion, so it binds large fragments too weakly. A star marks what is adsorbed. Each fragment is alone in its cell on a clean face, where a film that grows is crowded and rough. Energies are electronic, with no zero-point energy unless they say so. The slab is Rh64, with its lowest 32 atoms held, in a cell of 1.01 nm² by 25 Å, with a dipole correction. Its k-mesh is 2×2 shifted for structures and 3×3 shifted for energies, which are extrapolated from a Gaussian smearing of 0.2 eV. Each energy had a search for lower electronic states. rev-vdW-DF2's also tested for a magnet, and the other methods have spin only where it found one. Wavenumbers are with the slab held still, so by the reduced mass the stretch of a bond to one of its atoms is too low, by up to about half where that atom is much the lighter. Reactants and products are each at their lowest found, and apart, from runs that aren't among those timed here. Atoms count as bonded within 1.22 times the sum of their covalent radii plus 0.1 Å, and hollows of different stacking aren't told apart.", "search": "The learned potential PET-MAD began 18 scans and 40 guesses with the bonds half made, and refined the lowest, which it also tried at 24 other places. Another learned potential climbed from 32 copies of the lowest tops. DFT tried 2 of the lowest paths, and a lower one may exist. Moves between sites and conformers are taken to be faster than the step. One calculator jumped between all these structures, which is the likely cause of any warning on its trajectory's energy.", "known_errors": ["Against 15 barriers of small molecules on Ru, Rh, Ir and NiAl, derived from measurements (three are those of functionals that match molecular beams, one of them RPBE), the mean absolute error was 0.41 eV (46% of the mean size) in rev-vdW-DF2, 0.50 (55%) in r²SCAN+rVV10, 0.35 (39%) in optB88-vdW and 0.16 (18%) in RPBE. On average rev-vdW-DF2 put the 7 from the gas 0.56 eV (77%) too low, the 5 splittings on the surface 0.29 eV (31%) too low and the 3 recombinations 0.28 eV (22%) too high. In rev-vdW-DF2, 29 differences between them of over 0.2 eV (0.87 on average) were 58% off, and 86% had the right sign. So rev-vdW-DF2 missed our pass mark (0.2 eV and 25%, with differences under 50% off and 85% right in sign). RPBE met it. Trends between faces are barely tested. No measured case had a halogen, a precursor or a large ligand, or was on Mo or a silicide.", "A random 162 steps were searched again on PET-MAD alone, about three times as hard and from another seed. In rev-vdW-DF2 its top was over 0.1 eV lower (about 14% of a typical barrier) in 24, and that much higher in 11. Only 10 of the lower ones were converged saddles that lead to the products, and those were at most 0.5 eV lower.", "As a test of the program alone, VASP made r²SCAN+rVV10 single points on the same structures for 1099 steps of smaller fragments without spin. Its barriers differed from our DFT code's by a mean 0.004 eV (0.6% of their mean size), and by at most 0.03."], "outcome": "The top is a saddle that was converged on DFT's forces, with a negative curvature along its mode. DFT relaxations from its two sides gave the structures before and after it. Those could stop at 0.05 eV/Å, so either may be a shelf and no true minimum.", "top_above_the_reactants_eV": {"rev-vdW-DF2": 0.3, "r²SCAN+rVV10": 0.43, "optB88-vdW": 0.3, "RPBE": 0.72, "range": "0.42 eV, 96% of their mean size (0.13 eV without RPBE)"}, "reaction_energy_eV": {"rev-vdW-DF2": -0.07, "r²SCAN+rVV10": -0.04, "optB88-vdW": -0.07, "RPBE": 0.24, "range": "0.31 eV, 295% of their mean size (0.03 eV without RPBE)", "signs": "differ, but only by RPBE's"}, "rates": {"about": "By transition-state theory, at kT/h over the highest in free energy of the top and the two sides, with no tunnelling, diffusion or count of equivalent paths. Where two fragments meet, a constant is per site, and is to be multiplied by both coverages. The adsorbate's atoms vibrate harmonically on a rigid slab, with imaginary modes and those under 50 cm⁻¹ raised to that, which understates the entropy of what is loosely bound.", "°C": [200, 300, 400], "forward": {"rev-vdW-DF2_zero_point_change_to_the_top_eV": -0.04, "rev-vdW-DF2_prefactor_over_the_top_at_300_°C_per_s": "3.3e+12", "log10_rate_constant_per_s": {"rev-vdW-DF2": [9.7, 10.2, 10.6], "r²SCAN+rVV10": [8.3, 9.1, 9.6], "optB88-vdW": [9.7, 10.2, 10.6], "RPBE": [5.3, 6.6, 7.5], "range": [4.4, 3.6, 3.1], "range_without_RPBE": [1.4, 1.1, 1.0]}}, "backward": {"rev-vdW-DF2_zero_point_change_to_the_top_eV": 0.0, "rev-vdW-DF2_prefactor_over_the_top_at_300_°C_per_s": "2.0e+12", "log10_rate_constant_per_s": {"rev-vdW-DF2": [8.3, 9.0, 9.5], "r²SCAN+rVV10": [7.3, 8.2, 8.8], "optB88-vdW": [8.4, 9.1, 9.6], "RPBE": [7.3, 8.1, 8.8], "range": [1.1, 1.0, 0.8], "range_without_RPBE": [1.1, 0.9, 0.8]}}}, "in_rev-vdW-DF2": {"apart": {"SiN(C(CH3)(NCH3))(CH3)*": "N to 1 Rh; Si to 3 Rh", "Me-amd*": "N to 1 Rh (×2)", "Si*": "Si to 3 Rh"}, "along_the_path": {"before": {"eV_against_the_top_on_the_structures_mesh": -0.16, "parting_N11–Si16_Å": 1.93, "bonded": "N to 1 Rh (×2); Si to 3 Rh"}, "top": {"eV_against_the_top_on_the_structures_mesh": 0.0, "parting_N11–Si16_Å": 2.43, "bonded": "N to 1 Rh (×2); Si to 4 Rh"}, "after": {"eV_against_the_top_on_the_structures_mesh": -0.26, "parting_N11–Si16_Å": 3.38, "bonded": "N to 1 Rh (×2); Si to 3 Rh"}}, "at_the_top": {"bonds_to_the_slab_Å": {"N5–Rh(s)": [2.06], "N11–Rh(s)": [2.08], "Si16–Rh(s)": [2.28, 2.28, 2.84, 2.97]}, "own_bonds_Å": {"C1–N5": 1.47, "N5–C6": 1.32, "C6–C7": 1.51, "C6–N11": 1.37, "N11–C12": 1.47}, "bader_charge_e": 0.53, "bader_charges_e": {"C1": 0.32, "N5": -1.06, "C6": 1.0, "C7": 0.02, "N11": -1.07, "C12": 0.31, "Si16": 0.83}, "work_function_eV": {"clean": 5.43, "with_it": 4.01}, "d_band_centre_of_the_bonded_atoms_when_clean_eV": -1.77, "largest_move_of_a_slab_atom_Å": 0.12, "wavenumbers_cm-1": "146i 51 71 101 106 132 189 211 234 245 261 263 298 333 372 440 516 536 612 803 950 999 1014 1067 1075 1092 1120 1124 1314 1350 1367 1389 1401 1413 1417 1422 1437 1458 1499 2883 2887 2936 2943 2950 2974 2978 3016 3080", "structure_Å": "C1 0.00 0.00 2.91; H2 0.79 -0.47 2.30; H3 -0.07 -0.56 3.86; H4 0.32 1.04 3.11; N5 -1.26 -0.04 2.16; C6 -2.40 0.12 2.81; C7 -2.41 0.54 4.26; H8 -3.14 1.34 4.41; H9 -2.70 -0.30 4.91; H10 -1.44 0.91 4.59; N11 -3.59 -0.12 2.20; C12 -4.82 0.23 2.93; H13 -4.97 1.32 2.96; H14 -4.82 -0.18 3.95; H15 -5.68 -0.21 2.39; Si16 -3.74 -2.52 1.82; Rh(s) -1.06 -0.08 0.11; Rh(s) -3.76 -0.08 0.12; Rh(s) -3.75 -4.76 0.06; Rh(s) -5.17 -2.45 0.05; Rh(s) -2.32 -2.48 0.03"}}, "run_times": ["a search for a fragment's poses with the learned potential PET-MAD (80 atoms): 1,256 s on 16 vCPUs (Intel Xeon).", "a search for a step's saddles with the learned potential PET-MAD (80 atoms): 532 s on 16 vCPUs (AMD EPYC).", "rev-vdW-DF2 search for a saddle and its ends in our DFT code, with the learned potential PET-MAD choosing the steps (80 atoms): 490 s on 16 vCPUs (AMD EPYC).", "rev-vdW-DF2 relaxation of a slab in our DFT code (64 atoms): 27 s on 16 vCPUs (AMD EPYC).", "rev-vdW-DF2 single point on a slab in our DFT code, with a search for lower electronic states, 3 runs (64 to 80 atoms): 18 to 937 s each on 16 vCPUs (AMD EPYC, Intel Xeon).", "r²SCAN+rVV10 single point on a slab in our DFT code, with a search for lower electronic states, 2 runs (64 to 80 atoms): 101 to 521 s each on 16 vCPUs (AMD EPYC, Intel Xeon).", "optB88-vdW single point on a slab in our DFT code, with a search for lower electronic states, 2 runs (64 to 80 atoms): 40 to 88 s each on 16 vCPUs (AMD EPYC, Intel Xeon).", "RPBE single point on a slab in our DFT code, with a search for lower electronic states, 2 runs (64 to 80 atoms): 29 to 117 s each on 16 vCPUs (AMD EPYC, Intel Xeon).", "searches for saddles and their ends with a learned potential, and not DFT (80 atoms): 20 s on one shared H100.", "rev-vdW-DF2 force constants of an adsorbate by finite differences in our DFT code, 3 runs (80 atoms): 420 to 617 s each on 16 vCPUs (AMD EPYC, Intel Xeon)."]}